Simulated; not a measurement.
{"material": "amorphous SiO₂/largely crystalline HfO₂ with an oxide layer of 75% Lu and 25% Ga", "family": "dipole layers between amorphous silica and largely crystalline hafnia", "design": {"dopant": "Ga", "codopant": "Lu", "share": 75}, "added_cations_1e14_per_cm2": {"Ga": 1.81, "Lu": 5.44}, "method": "Learned potentials made this structure. NEP89 quenched the two films, and PET-MAD relaxed them, and then, with every mass set to 25 u, melted the middle of the stack at 5000 K, held it at 3200 K for 4.5 ps, cooled it to 1400 K in 9 ps and then to 100 K, and relaxed it. r²SCAN at 500 eV (PAW, Γ point, dipole correction) then relaxed it for up to 12 steps, towards 0.12 eV/Å. Atoms tagged 0 stayed where the potentials put them, and those tagged 2 moved as one body. The undoped stacks' and crystalline oxides' values were calculated beforehand in the DFT code, with the same PAW files. A threshold shift is the vacuum step of a blank, which is the same stack with a layer of HfO₂, less this stack's.", "check_against_measurements": "This method missed its check: for six elements, differences between mean shifts were 0.32 V off, where 0.25 was allowed and predicting no change gives 0.44. That supports a large change's direction, and not its size. The other quantities are unchecked. No measured shift was compared for Ga. No measured shift was compared for Lu.", "limits": "There is no silicon channel, gate metal or fixed charge, and the layer was put at the interface by hand. The potentials have no explicit long-range electrostatics. PET-MAD's energies favour large dipoles more than r²SCAN's do, so it probably exaggerates differences between layers. The slab's free faces can set its gap. The melt's height is fixed by an assumed volume for each oxide, which the added thickness mostly repeats.", "note": "This is one small glass. Its step scatters from glass to glass by 0.6 to 1.2 V, depending on the layer, so only the mean of many is a prediction. A state's shares are as the DFT code divides it among the atoms, and another division would give other shares.", "zero_of_the_shifts": "The blank only adds HfO₂ to HfO₂, which should shift nothing, yet its vacuum step lies 0.26 ± 0.05 V from that of the stack with no layer, for an unknown cause. So the zero of these shifts is unsure by about that much, and those from the blank were mostly more negative than the measured ones. This layer's mean shift is negative from the blank and positive from the stack with no layer, so the calculation doesn't show which way it moves a threshold.", "threshold_shift_of_all_cells_V": {"mean": -0.138, "standard_error": 0.07, "cells": 128, "mean_from_the_stack_with_no_layer": 0.127}, "r2SCAN": {"vacuum_step_hafnia_less_silica_eV": -1.075, "slab_gap_eV": 4.102, "highest_filled_state_shares": {"Si": 0.02, "O": 0.9, "Hf": 0.01, "Lu": 0.07, "Ga": 0.01}, "lowest_empty_state_shares": {"Si": 0.0, "O": 0.4, "Hf": 0.6, "Lu": 0.0, "Ga": 0.0}, "threshold_shift_V": -0.344, "largest_force_left_eV_per_angstrom": 1.049, "dopants": {"Ga": {"effective_coordination_number": 4.57, "oxygen_bond_angstrom": 1.912, "share_of_its_oxygens_on_Si": 0.22, "share_of_its_oxygens_on_Hf": 0.67}, "Lu": {"effective_coordination_number": 5.06, "oxygen_bond_angstrom": 2.201, "share_of_its_oxygens_on_Si": 0.58, "share_of_its_oxygens_on_Hf": 0.54}}, "Si_O_Si_bridges": 38, "oxygens_on_one_Si": 20, "O_O_bonds": 0}, "structure_from_the_learned_potentials": {"cell_angstrom": [10.5, 10.5, 29.0], "elements": "Si O O Si Si Si Si O O Si Si O Si O O O O O O Si O O Si O O O O Si O Si O Si O O O O O O Si O O O Si O Si O Si Si O Si O Si Si O O Si O O O O O O O Si O Si O O O O O O O O O Hf Hf Hf O O O Hf O Hf O Hf O Hf Hf Hf O O O Hf O O Hf Hf O O Hf Hf O O O Hf O O Hf O O Hf O O O O O Hf Hf O O Hf O O Hf O O Hf Hf O O O O O O O O O O O Hf O O O O O Lu O O Lu Ga Lu Lu O Ga O O O O Lu O O Lu O", "tags": "00011000001101010111011001100101111101110100111110001101111001001010101012121222221222212211211211212121112211121121212211221222211121121121112211111111111111111111", "positions_angstrom": [[0.76, 0.581, 5.916], [4.452, 4.374, 8.082], [8.65, 3.185, 6.805], [4.471, 1.455, 13.699], [9.685, 5.105, 10.459], [4.683, 7.5, 6.616], [5.706, 1.906, 6.009], [0.191, 9.733, 6.623], [2.17, 0.05, 5.264], [8.631, 1.666, 6.216], [7.4, 5.61, 12.474], [6.45, 8.828, 11.322], [9.533, 9.768, 7.765], [8.109, 7.089, 12.695], [4.379, 6.017, 6.003], [1.747, 2.254, 11.238], [1.183, 1.844, 6.841], [2.05, 10.352, 10.637], [7.214, 4.837, 13.887], [6.501, 10.353, 15.413], [5.341, 3.475, 5.744], [5.639, 9.89, 9.065], [7.62, 5.211, 15.432], [3.704, 10.429, 7.519], [3.813, 7.754, 7.972], [5.814, 5.792, 12.026], [9.629, 6.66, 10.11], [9.352, 4.511, 7.409], [2.787, 3.875, 6.105], [1.931, 3.819, 11.62], [4.206, 8.718, 5.625], [9.839, 3.222, 16.431], [10.199, 9.845, 9.238], [8.538, 3.94, 15.853], [6.43, 1.164, 16.351], [5.514, 0.199, 14.091], [7.197, 1.58, 5.466], [6.899, 7.395, 9.28], [3.196, 4.412, 9.151], [5.639, 9.096, 16.091], [8.646, 0.603, 7.459], [3.35, 4.158, 10.744], [1.56, 3.396, 7.053], [2.054, 3.38, 8.598], [3.04, 7.429, 9.337], [0.579, 4.603, 11.182], [0.82, 9.364, 10.371], [2.895, 1.149, 11.001], [2.605, 5.906, 9.158], [7.62, 7.162, 7.764], [9.89, 1.242, 5.223], [4.726, 0.668, 8.549], [5.786, 8.512, 9.898], [3.812, 0.947, 12.303], [8.622, 8.436, 7.761], [2.329, 7.613, 13.886], [8.373, 4.787, 11.428], [3.952, 1.399, 9.754], [7.648, 1.412, 19.598], [9.582, 4.357, 9.005], [0.354, 4.46, 6.774], [10.362, 9.102, 11.62], [4.675, 0.869, 5.289], [4.265, 4.461, 6.458], [8.013, 9.926, 14.991], [3.661, 10.243, 5.894], [4.315, 7.839, 10.36], [8.454, 5.859, 7.18], [1.667, 8.142, 9.691], [5.608, 1.663, 7.626], [6.261, 5.254, 16.393], [6.298, 7.531, 6.877], [2.671, 5.953, 17.691], [6.615, 1.534, 23.775], [7.995, 9.862, 17.789], [5.177, 1.533, 22.249], [6.032, 1.694, 18.264], [10.432, 5.028, 22.245], [6.289, 10.282, 21.962], [9.06, 5.027, 23.713], [3.763, 6.788, 21.77], [10.427, 1.532, 22.246], [10.193, 4.995, 20.095], [5.175, 8.534, 22.255], [3.761, 10.286, 21.767], [7.762, 10.281, 23.347], [9.022, 3.273, 21.762], [3.524, 6.625, 19.589], [7.765, 6.781, 23.347], [7.766, 3.278, 23.345], [9.889, 1.654, 16.099], [3.209, 8.986, 13.564], [3.804, 8.538, 23.727], [0.939, 4.936, 18.378], [7.553, 6.88, 18.186], [9.015, 6.783, 21.762], [6.388, 8.598, 18.43], [8.89, 10.256, 19.651], [1.363, 8.533, 23.774], [4.92, 4.984, 19.954], [2.512, 6.783, 23.351], [8.616, 3.285, 19.719], [6.298, 3.281, 21.954], [10.112, 1.676, 20.164], [3.144, 6.58, 12.873], [3.458, 3.113, 19.671], [1.049, 3.28, 21.954], [6.621, 5.029, 23.775], [4.27, 6.342, 16.184], [2.791, 7.623, 15.543], [10.411, 6.659, 18.135], [2.514, 3.28, 23.348], [2.675, 9.977, 17.578], [7.639, 8.64, 19.99], [1.042, 6.782, 21.961], [4.938, 8.413, 20.086], [1.04, 10.284, 21.961], [8.992, 6.836, 19.648], [2.51, 10.284, 23.351], [9.056, 8.533, 23.717], [10.18, 8.556, 20.028], [4.345, 4.841, 13.363], [3.805, 1.533, 23.723], [3.77, 3.279, 21.766], [6.373, 5.254, 18.498], [6.29, 6.784, 21.963], [1.369, 5.03, 23.774], [10.426, 8.533, 22.247], [5.181, 5.03, 22.25], [7.714, 5.136, 20.0], [2.345, 4.925, 19.917], [2.417, 8.303, 19.541], [9.012, 10.283, 21.76], [4.967, 1.741, 20.107], [10.461, 0.049, 18.251], [6.616, 8.532, 23.777], [2.465, 1.218, 19.882], [4.992, 6.943, 18.04], [1.363, 1.536, 23.776], [7.104, 3.424, 18.275], [3.565, 10.01, 19.536], [2.476, 4.011, 13.102], [3.809, 5.032, 23.719], [9.055, 1.528, 23.72], [0.764, 4.002, 16.193], [5.124, 6.655, 14.411], [0.931, 8.594, 17.9], [1.851, 2.95, 18.24], [3.396, 1.361, 14.97], [8.612, 8.186, 10.967], [9.257, 10.458, 16.449], [4.936, 7.898, 12.696], [2.757, 3.041, 16.208], [8.451, 6.557, 15.499], [0.932, 1.461, 18.895], [5.043, 2.934, 13.511], [5.216, 10.297, 18.407], [10.399, 9.078, 16.049], [9.8, 3.455, 18.084], [3.582, 9.753, 15.671], [0.773, 7.456, 13.793], [3.731, 4.65, 15.334], [9.397, 8.021, 14.479], [4.4, 2.959, 17.836]]}, "structure_after_r2SCAN": {"cell_angstrom": [10.5, 10.5, 29.0], "elements": "Si O O Si Si Si Si O O Si Si O Si O O O O O O Si O O Si O O O O Si O Si O Si O O O O O O Si O O O Si O Si O Si Si O Si O Si Si O O Si O O O O O O O Si O Si O O O O O O O O O Hf Hf Hf O O O Hf O Hf O Hf O Hf Hf Hf O O O Hf O O Hf Hf O O Hf Hf O O O Hf O O Hf O O Hf O O O O O Hf Hf O O Hf O O Hf O O Hf Hf O O O O O O O O O O O Hf O O O O O Lu O O Lu Ga Lu Lu O Ga O O O O Lu O O Lu O", "tags": "00011000001101010111011001100101111101110100111110001101111001001010101012121222221222212211211211212121112211121121212211221222211121121121112211111111111111111111", "positions_angstrom": [[0.76, 0.581, 5.916], [4.452, 4.374, 8.082], [8.65, 3.185, 6.805], [5.014, 1.326, 13.439], [9.884, 5.089, 10.423], [4.683, 7.5, 6.616], [5.706, 1.906, 6.009], [0.191, 9.733, 6.623], [2.17, 0.05, 5.264], [8.631, 1.666, 6.216], [7.714, 5.488, 12.493], [6.565, 8.788, 11.347], [9.533, 9.768, 7.765], [8.305, 7.036, 12.7], [4.379, 6.017, 6.003], [2.002, 2.254, 11.51], [1.183, 1.844, 6.841], [2.011, 10.414, 10.703], [7.735, 4.573, 13.827], [7.163, 10.318, 14.873], [5.341, 3.475, 5.744], [5.626, 9.892, 9.13], [8.248, 4.92, 15.335], [3.704, 10.429, 7.519], [3.813, 7.754, 7.972], [6.16, 5.691, 12.049], [9.794, 6.65, 10.101], [9.352, 4.511, 7.409], [2.787, 3.875, 6.105], [2.142, 3.859, 11.662], [4.206, 8.718, 5.625], [10.503, 2.882, 16.339], [10.188, 9.786, 9.271], [9.287, 3.722, 15.722], [6.96, 0.845, 16.113], [6.419, 0.448, 13.526], [7.197, 1.58, 5.466], [6.93, 7.406, 9.284], [3.208, 4.413, 9.14], [6.242, 8.944, 15.072], [8.646, 0.603, 7.459], [3.498, 4.127, 10.695], [1.56, 3.396, 7.053], [2.054, 3.38, 8.598], [3.097, 7.424, 9.364], [0.788, 4.565, 11.101], [0.861, 9.349, 10.408], [3.028, 1.089, 11.08], [2.614, 5.908, 9.182], [7.62, 7.162, 7.764], [9.89, 1.242, 5.223], [4.726, 0.668, 8.549], [5.793, 8.502, 9.967], [4.072, 0.698, 12.253], [8.622, 8.436, 7.761], [2.918, 7.599, 14.125], [8.651, 4.715, 11.422], [3.951, 1.401, 9.746], [8.371, 0.923, 19.629], [9.582, 4.357, 9.005], [0.354, 4.46, 6.774], [10.442, 8.997, 11.678], [4.675, 0.869, 5.289], [4.265, 4.461, 6.458], [8.713, 9.832, 14.735], [3.661, 10.243, 5.894], [4.364, 7.795, 10.358], [8.454, 5.859, 7.18], [1.744, 8.188, 9.699], [5.608, 1.663, 7.626], [6.943, 4.82, 16.373], [6.298, 7.531, 6.877], [3.464, 5.275, 17.65], [7.44, 1.012, 23.686], [8.401, 9.656, 17.752], [6.002, 1.011, 22.161], [6.832, 1.072, 18.133], [11.258, 4.507, 22.156], [7.115, 9.76, 21.874], [9.885, 4.505, 23.625], [4.589, 6.267, 21.681], [11.252, 1.011, 22.158], [10.986, 4.509, 20.044], [6.0, 8.012, 22.166], [4.587, 9.764, 21.678], [8.588, 9.76, 23.259], [9.847, 2.751, 21.673], [4.256, 6.075, 19.534], [8.59, 6.259, 23.259], [8.591, 2.756, 23.257], [10.423, 1.312, 16.048], [3.734, 9.012, 13.933], [4.629, 8.016, 23.638], [1.661, 4.405, 18.338], [8.294, 6.409, 18.145], [9.841, 6.261, 21.674], [7.142, 8.083, 18.474], [9.631, 9.808, 19.603], [2.188, 8.012, 23.686], [5.707, 4.491, 19.888], [3.338, 6.261, 23.263], [9.375, 2.743, 19.648], [7.124, 2.759, 21.865], [10.916, 1.142, 20.043], [3.789, 6.697, 13.081], [4.177, 2.554, 19.614], [1.874, 2.759, 21.866], [7.446, 4.507, 23.686], [4.906, 5.911, 16.22], [3.404, 7.436, 15.82], [11.198, 6.162, 18.061], [3.34, 2.759, 23.26], [3.086, 9.958, 17.706], [8.452, 8.14, 19.928], [1.867, 6.261, 21.873], [5.763, 8.062, 20.037], [1.865, 9.762, 21.872], [9.79, 6.326, 19.565], [3.336, 9.762, 23.262], [9.881, 8.011, 23.629], [10.983, 8.064, 19.922], [4.682, 4.782, 13.257], [4.631, 1.012, 23.635], [4.596, 2.758, 21.677], [7.137, 4.715, 18.432], [7.116, 6.262, 21.875], [2.194, 4.508, 23.686], [11.252, 8.012, 22.158], [6.007, 4.508, 22.162], [8.511, 4.609, 19.891], [3.11, 4.406, 19.897], [3.271, 7.818, 19.26], [9.837, 9.762, 21.672], [5.705, 1.01, 19.946], [11.009, -0.441, 18.12], [7.441, 8.01, 23.689], [3.184, 0.761, 19.981], [5.732, 6.479, 18.038], [2.188, 1.014, 23.687], [7.797, 2.844, 18.222], [4.328, 9.593, 19.494], [2.702, 4.271, 13.081], [4.634, 4.51, 23.631], [9.881, 1.006, 23.632], [1.49, 3.546, 16.161], [5.746, 6.318, 14.529], [1.591, 8.121, 17.714], [2.546, 2.432, 18.24], [4.234, 1.123, 14.916], [8.68, 8.154, 10.899], [9.785, 10.128, 16.384], [5.651, 7.966, 13.216], [3.532, 2.684, 16.223], [8.968, 6.336, 15.344], [1.792, 0.775, 18.726], [5.272, 2.864, 13.099], [5.699, 9.635, 17.944], [10.786, 8.633, 16.052], [10.442, 3.116, 17.989], [4.325, 9.652, 15.922], [1.387, 7.386, 13.898], [4.326, 4.306, 15.243], [9.903, 7.837, 14.268], [5.13, 2.361, 17.806]]}, "run_times": ["melt and quench of 2 cells with the learned potential PET-MAD, 64 runs (164 atoms): 2,304 to 6,166 s each on 4 vCPUs (AMD EPYC, Intel Xeon).", "r²SCAN relaxation, 128 runs (164 atoms): 111 to 1,505 s each on 16 vCPUs (AMD EPYC, Intel Xeon).", "HSE06 single point, 4 runs (164 atoms): 470 to 1,416 s each on 16 vCPUs (AMD EPYC, Intel Xeon)."]}